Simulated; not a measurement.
{"formula": "Sb2SeS2", "space_group": "Pnma", "property": "shifts of the vibrations at Γ with pressure", "method": {"name": "harmonic modes at Γ, from force constants by displacements in r²SCAN+rVV10, in cells with 2% less and more volume, with the shape and atoms relaxed", "program": "The DFT code, with our own scripts for the modes and their slopes", "known_error": "In our tests on 14 insulators without moments, half of 62 measured slopes, all under 10 cm⁻¹ per GPa, were met within 0.4, and nine in ten within 1.1."}, "notes": ["A Grüneisen parameter is −d ln ν/d ln V, and a slope is that times the frequency over the bulk modulus, both at zero pressure and 0 K.", "A line whose frequency is imaginary or zero is given no shift.", "Under 50 cm⁻¹ neither a Grüneisen parameter nor a slope counts as a value, since a small error in the forces can change them much.", "In our tests, two codes' Grüneisen parameters differed by up to 0.15 for lines above 170 cm⁻¹, and mostly by up to 0.4 for those from 90 to 150, and none under 90 was compared. For a line near 90 cm⁻¹ that pressure softens fast, they were −5.9 and −4.4.", "Polar modes are taken at their transverse frequencies.", "A negative frequency is an imaginary one.", "The values leave out spin–orbit coupling.", "The remaining notes are on the crystal's structure and ground state.", "Without spin–orbit coupling, a narrow gap in r²SCAN+rVV10 of a compound of Sb, Te, Hg or Tl can be too wide as well as too narrow."], "caution": "Some of these results are doubtful; see the notes after them.", "structure": {"cell": {"a": 8.658, "b": 5.49, "c": 11.823}, "sites": [["Sb", "4c", 0.138, 0.25, 0.2345], ["Sb", "4c", 0.1504, 0.25, 0.9054], ["Se", "4c", 0.3411, 0.25, 0.0732], ["S", "4c", 0.3635, 0.25, 0.7662], ["S", "4c", 0.4018, 0.25, 0.3962]], "relaxed_in": "r²SCAN+rVV10", "starting_structure": "a calculated one from the Alexandria database"}, "values": {"highest_mode_slope_cm-1_per_GPa": null, "highest_mode_gruneisen_parameter": null, "least_gruneisen_parameter_of_modes_from_50_cm-1": null, "modes": [{"frequency_cm-1": -114, "symmetry": "B1g", "allowed_in": "Raman", "gruneisen_parameter": null, "slope_cm-1_per_GPa": null, "kinetic_energy_and_motion": "S 62%, Sb 38%; stretches Sb–S"}, {"frequency_cm-1": -108, "symmetry": "B2u", "allowed_in": "infrared", "gruneisen_parameter": null, "slope_cm-1_per_GPa": null, "kinetic_energy_and_motion": "S 59%, Sb 40%; stretches Sb–S"}, {"frequency_cm-1": -106, "symmetry": "B3g", "allowed_in": "Raman", "gruneisen_parameter": null, "slope_cm-1_per_GPa": null, "kinetic_energy_and_motion": "S 65%, Sb 35%; stretches Sb–S"}, {"frequency_cm-1": -99, "symmetry": "Au", "allowed_in": "neither Raman nor infrared", "gruneisen_parameter": null, "slope_cm-1_per_GPa": null, "kinetic_energy_and_motion": "S 62%, Sb 38%; stretches Sb–S"}, {"frequency_cm-1": -42, "symmetry": "B3g", "allowed_in": "Raman", "gruneisen_parameter": null, "slope_cm-1_per_GPa": null, "kinetic_energy_and_motion": "Sb 50%, S 38%; stretches Sb–S"}, {"frequency_cm-1": 10, "symmetry": "B1g", "allowed_in": "Raman", "gruneisen_parameter": null, "slope_cm-1_per_GPa": null, "kinetic_energy_and_motion": "S 69%, Se 22%; stretches Sb–S"}, {"frequency_cm-1": 15, "symmetry": "Au", "allowed_in": "neither Raman nor infrared", "gruneisen_parameter": null, "slope_cm-1_per_GPa": null, "kinetic_energy_and_motion": "Sb 61%, S 29%; stretches Sb–S"}, {"frequency_cm-1": 33, "symmetry": "B2u", "allowed_in": "infrared", "gruneisen_parameter": null, "slope_cm-1_per_GPa": null, "kinetic_energy_and_motion": "S 71%, Se 27%; stretches Sb–S"}, {"frequency_cm-1": 37, "symmetry": "Ag", "allowed_in": "Raman", "gruneisen_parameter": null, "slope_cm-1_per_GPa": null, "kinetic_energy_and_motion": "Sb 54%, Se 29%, S 17%"}, {"frequency_cm-1": 44, "symmetry": "Au", "allowed_in": "neither Raman nor infrared", "gruneisen_parameter": null, "slope_cm-1_per_GPa": null, "kinetic_energy_and_motion": "Se 74%, Sb 18%"}, {"frequency_cm-1": 47, "symmetry": "Ag", "allowed_in": "Raman", "gruneisen_parameter": null, "slope_cm-1_per_GPa": null, "kinetic_energy_and_motion": "Sb 85%"}, {"frequency_cm-1": 49, "symmetry": "B1g", "allowed_in": "Raman", "gruneisen_parameter": null, "slope_cm-1_per_GPa": null, "kinetic_energy_and_motion": "Sb 80%, Se 19%"}, {"frequency_cm-1": 54, "symmetry": "B2g", "allowed_in": "Raman", "gruneisen_parameter": null, "slope_cm-1_per_GPa": null, "kinetic_energy_and_motion": "Sb 69%, Se 30%"}, {"frequency_cm-1": 62, "symmetry": "B3g", "allowed_in": "Raman", "gruneisen_parameter": null, "slope_cm-1_per_GPa": null, "kinetic_energy_and_motion": "Se 80%"}, {"frequency_cm-1": 62, "symmetry": "B3u", "allowed_in": "infrared", "gruneisen_parameter": null, "slope_cm-1_per_GPa": null, "kinetic_energy_and_motion": "Sb 67%, Se 32%"}, {"frequency_cm-1": 63, "symmetry": "B1u", "allowed_in": "infrared", "gruneisen_parameter": null, "slope_cm-1_per_GPa": null, "kinetic_energy_and_motion": "Sb 54%, S 31%, Se 15%"}, {"frequency_cm-1": 65, "symmetry": "B1g", "allowed_in": "Raman", "gruneisen_parameter": null, "slope_cm-1_per_GPa": null, "kinetic_energy_and_motion": "Se 54%, S 33%; stretches Sb–S"}, {"frequency_cm-1": 69, "symmetry": "Ag", "allowed_in": "Raman", "gruneisen_parameter": null, "slope_cm-1_per_GPa": null, "kinetic_energy_and_motion": "Sb 63%, Se 34%"}, {"frequency_cm-1": 71, "symmetry": "B2u", "allowed_in": "infrared", "gruneisen_parameter": null, "slope_cm-1_per_GPa": null, "kinetic_energy_and_motion": "Se 48%, Sb 40%; stretches Sb–S"}, {"frequency_cm-1": 77, "symmetry": "B2g", "allowed_in": "Raman", "gruneisen_parameter": null, "slope_cm-1_per_GPa": null, "kinetic_energy_and_motion": "Sb 55%, Se 34%"}, {"frequency_cm-1": 78, "symmetry": "B1u", "allowed_in": "infrared", "gruneisen_parameter": null, "slope_cm-1_per_GPa": null, "kinetic_energy_and_motion": "Sb 60%, Se 34%"}, {"frequency_cm-1": 83, "symmetry": "B3u", "allowed_in": "infrared", "gruneisen_parameter": null, "slope_cm-1_per_GPa": null, "kinetic_energy_and_motion": "Sb 73%, S 27%"}, {"frequency_cm-1": 85, "symmetry": "B3g", "allowed_in": "Raman", "gruneisen_parameter": null, "slope_cm-1_per_GPa": null, "kinetic_energy_and_motion": "Sb 59%, S 34%"}, {"frequency_cm-1": 89, "symmetry": "B2g", "allowed_in": "Raman", "gruneisen_parameter": null, "slope_cm-1_per_GPa": null, "kinetic_energy_and_motion": "Sb 69%, S 27%"}, {"frequency_cm-1": 94, "symmetry": "B3u", "allowed_in": "infrared", "gruneisen_parameter": null, "slope_cm-1_per_GPa": null, "kinetic_energy_and_motion": "Sb 73%, Se 19%"}, {"frequency_cm-1": 96, "symmetry": "B2g", "allowed_in": "Raman", "gruneisen_parameter": null, "slope_cm-1_per_GPa": null, "kinetic_energy_and_motion": "Sb 68%, S 29%"}, {"frequency_cm-1": 97, "symmetry": "Au", "allowed_in": "neither Raman nor infrared", "gruneisen_parameter": null, "slope_cm-1_per_GPa": null, "kinetic_energy_and_motion": "S 70%, Sb 28%; stretches Sb–S"}, {"frequency_cm-1": 100, "symmetry": "Ag", "allowed_in": "Raman", "gruneisen_parameter": null, "slope_cm-1_per_GPa": null, "kinetic_energy_and_motion": "S 53%, Sb 43%"}, {"frequency_cm-1": 103, "symmetry": "Au", "allowed_in": "neither Raman nor infrared", "gruneisen_parameter": null, "slope_cm-1_per_GPa": null, "kinetic_energy_and_motion": "Sb 55%, S 31%; stretches Sb–S"}, {"frequency_cm-1": 103, "symmetry": "B1g", "allowed_in": "Raman", "gruneisen_parameter": null, "slope_cm-1_per_GPa": null, "kinetic_energy_and_motion": "Sb 60%, S 36%"}, {"frequency_cm-1": 105, "symmetry": "B3u", "allowed_in": "infrared", "gruneisen_parameter": null, "slope_cm-1_per_GPa": null, "kinetic_energy_and_motion": "S 80%, Sb 18%"}, {"frequency_cm-1": 106, "symmetry": "B2u", "allowed_in": "infrared", "gruneisen_parameter": null, "slope_cm-1_per_GPa": null, "kinetic_energy_and_motion": "Sb 55%, S 41%"}, {"frequency_cm-1": 106, "symmetry": "B3g", "allowed_in": "Raman", "gruneisen_parameter": null, "slope_cm-1_per_GPa": null, "kinetic_energy_and_motion": "S 50%, Sb 50%"}, {"frequency_cm-1": 109, "symmetry": "B1u", "allowed_in": "infrared", "gruneisen_parameter": null, "slope_cm-1_per_GPa": null, "kinetic_energy_and_motion": "Sb 49%, S 49%"}, {"frequency_cm-1": 111, "symmetry": "B2g", "allowed_in": "Raman", "gruneisen_parameter": null, "slope_cm-1_per_GPa": null, "kinetic_energy_and_motion": "S 80%"}, {"frequency_cm-1": 117, "symmetry": "Ag", "allowed_in": "Raman", "gruneisen_parameter": null, "slope_cm-1_per_GPa": null, "kinetic_energy_and_motion": "Sb 58%, S 40%"}, {"frequency_cm-1": 121, "symmetry": "B1u", "allowed_in": "infrared", "gruneisen_parameter": null, "slope_cm-1_per_GPa": null, "kinetic_energy_and_motion": "S 65%, Sb 32%"}, {"frequency_cm-1": 154, "symmetry": "B3u", "allowed_in": "infrared", "gruneisen_parameter": null, "slope_cm-1_per_GPa": null, "kinetic_energy_and_motion": "S 84%"}, {"frequency_cm-1": 156, "symmetry": "Ag", "allowed_in": "Raman", "gruneisen_parameter": null, "slope_cm-1_per_GPa": null, "kinetic_energy_and_motion": "S 95%"}, {"frequency_cm-1": 156, "symmetry": "B1u", "allowed_in": "infrared", "gruneisen_parameter": null, "slope_cm-1_per_GPa": null, "kinetic_energy_and_motion": "S 58%, Sb 39%"}, {"frequency_cm-1": 161, "symmetry": "B2g", "allowed_in": "Raman", "gruneisen_parameter": null, "slope_cm-1_per_GPa": null, "kinetic_energy_and_motion": "S 78%, Sb 18%"}, {"frequency_cm-1": 184, "symmetry": "B1u", "allowed_in": "infrared", "gruneisen_parameter": null, "slope_cm-1_per_GPa": null, "kinetic_energy_and_motion": "Se 61%, Sb 30%; stretches Sb–Se"}, {"frequency_cm-1": 187, "symmetry": "B2g", "allowed_in": "Raman", "gruneisen_parameter": null, "slope_cm-1_per_GPa": null, "kinetic_energy_and_motion": "Se 64%, Sb 31%; stretches Sb–Se"}, {"frequency_cm-1": 192, "symmetry": "Ag", "allowed_in": "Raman", "gruneisen_parameter": null, "slope_cm-1_per_GPa": null, "kinetic_energy_and_motion": "Se 57%, Sb 28%; stretches Sb–Se"}, {"frequency_cm-1": 207, "symmetry": "B3u", "allowed_in": "infrared", "gruneisen_parameter": null, "slope_cm-1_per_GPa": null, "kinetic_energy_and_motion": "Se 59%, Sb 36%; stretches Sb–Se"}, {"frequency_cm-1": 216, "symmetry": "B3u", "allowed_in": "infrared", "gruneisen_parameter": null, "slope_cm-1_per_GPa": null, "kinetic_energy_and_motion": "S 48%, Se 33%, Sb 19%"}, {"frequency_cm-1": 218, "symmetry": "Ag", "allowed_in": "Raman", "gruneisen_parameter": null, "slope_cm-1_per_GPa": null, "kinetic_energy_and_motion": "Se 51%, Sb 36%; stretches Sb–Se"}, {"frequency_cm-1": 220, "symmetry": "B1u", "allowed_in": "infrared", "gruneisen_parameter": null, "slope_cm-1_per_GPa": null, "kinetic_energy_and_motion": "Se 57%, Sb 42%; stretches Sb–Se"}, {"frequency_cm-1": 225, "symmetry": "B2g", "allowed_in": "Raman", "gruneisen_parameter": null, "slope_cm-1_per_GPa": null, "kinetic_energy_and_motion": "Se 52%, Sb 43%; stretches Sb–Se"}, {"frequency_cm-1": 225, "symmetry": "Ag", "allowed_in": "Raman", "gruneisen_parameter": null, "slope_cm-1_per_GPa": null, "kinetic_energy_and_motion": "S 66%, Se 19%, Sb 15%; stretches Sb–S"}, {"frequency_cm-1": 232, "symmetry": "B3u", "allowed_in": "infrared", "gruneisen_parameter": null, "slope_cm-1_per_GPa": null, "kinetic_energy_and_motion": "S 47%, Se 28%, Sb 25%"}, {"frequency_cm-1": 274, "symmetry": "B2g", "allowed_in": "Raman", "gruneisen_parameter": null, "slope_cm-1_per_GPa": null, "kinetic_energy_and_motion": "S 86%; stretches Sb–S"}, {"frequency_cm-1": 276, "symmetry": "B1u", "allowed_in": "infrared", "gruneisen_parameter": null, "slope_cm-1_per_GPa": null, "kinetic_energy_and_motion": "S 87%; stretches Sb–S"}, {"frequency_cm-1": 283, "symmetry": "Ag", "allowed_in": "Raman", "gruneisen_parameter": null, "slope_cm-1_per_GPa": null, "kinetic_energy_and_motion": "S 84%; stretches Sb–S"}, {"frequency_cm-1": 285, "symmetry": "B3u", "allowed_in": "infrared", "gruneisen_parameter": null, "slope_cm-1_per_GPa": null, "kinetic_energy_and_motion": "S 83%, Sb 16%; stretches Sb–S"}, {"frequency_cm-1": 291, "symmetry": "B1u", "allowed_in": "infrared", "gruneisen_parameter": null, "slope_cm-1_per_GPa": null, "kinetic_energy_and_motion": "S 78%, Sb 17%; stretches Sb–S"}, {"frequency_cm-1": 306, "symmetry": "B2g", "allowed_in": "Raman", "gruneisen_parameter": null, "slope_cm-1_per_GPa": null, "kinetic_energy_and_motion": "S 77%, Sb 20%; stretches Sb–S"}], "bulk_modulus_GPa": 20, "percent_change_of_axes_for_1_percent_of_volume": {"a": 0.9, "b": 0.13, "c": -0.04}}, "ground_state": {"method": "r²SCAN+rVV10", "program": "dft", "energy_above_hull_meV_per_atom": 89, "magnetic_order": "none"}, "notes_on_the_results": {"notes": ["The lines at 10 and 15 cm⁻¹ would turn imaginary within the range of volume, so their slopes hold only close to the relaxed crystal.", "An imaginary frequency means that in r²SCAN+rVV10 the crystal would distort along that vibration. Moving the atoms along the vibration at 114i cm⁻¹ would lower the space group to P2_1/c.", "No shift counts as a value, since the structure is unstable as calculated.", "Its harmonic spectrum, by frozen waves, has a mode of 111i cm⁻¹ at Γ, so the crystal may distort at 0 K, and all of this is for the undistorted structure.", "The remaining notes are on the crystal's structure and ground state.", "Another structure of this formula, one built by analogy with a form of Sb₂Te₂Se, in space group R-3m, whose strongest bonds, judged by their lengths, form layers, lies 13 meV per atom below the crystal."]}, "run_times": {"this_property": ["r²SCAN+rVV10 relaxation in a fixed cell, 6 runs (20 atoms, 80 k-points): from 29 s (3 steps) to 47 s (5 steps) on 16 vCPUs (AMD EPYC), summing to 3.7 min.", "r²SCAN+rVV10 finite-difference Γ-point phonons with their ground state, 3 runs (20 atoms, 80 k-points): 4.9 to 6.0 min each on 16 vCPUs (AMD EPYC), summing to 16 min.", "Together these used 5.3 vCPU-hours."]}}